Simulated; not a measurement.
{"step": "cyclo[CH2CHCHCHCHCH]* → C6H6* + H*", "abbreviations": {"C6H6": "benzene, C6H6"}, "face": "Rh(100)", "about": "Part of a network of reactions for the thermal atomic layer deposition of Rh on itself. The slab was cut from the crystal at rev-vdW-DF2's lattice (a = 3.811 Å), and is 7.6 Å thick, with its lowest 60% of atoms held. In rev-vdW-DF2 its surface energy is 14% above that of the lowest face that was tried, (111). In rev-vdW-DF2's tests of this slab with Cl, CO and an adatom, a finer k-mesh than the energies' moved an energy of adsorption by up to 0.01 eV (0.6%), a wider cell (where the site was the same) by 0.007 eV (0.4%), and more held layers by 0.02 eV (1.1%), where the percentages are of those energies' mean size.", "method": "Plane-wave PAW DFT in our DFT code. rev-vdW-DF2 made the structures and vibrations, from starts that learned potentials proposed, and r²SCAN+rVV10, optB88-vdW and RPBE are single points on those structures. optB88-vdW is close kin to rev-vdW-DF2, so their agreement shows little, and RPBE has no dispersion, so it binds large fragments too weakly. A star marks what is adsorbed. Each fragment is alone in its cell on a clean face, where a film that grows is crowded and rough. Energies are electronic, with no zero-point energy unless they say so. The slab is Rh80, with its lowest 48 atoms held, in a cell of 1.16 nm² by 25 Å, with a dipole correction. Its k-mesh is 2×2 shifted for structures and 3×3 for energies, which are extrapolated from a Gaussian smearing of 0.2 eV. Each energy had a search for lower electronic states. rev-vdW-DF2's also tested for a magnet, and the other methods have spin only where it found one. Wavenumbers are with the slab held still, so by the reduced mass the stretch of a bond to one of its atoms is too low, by up to about half where that atom is much the lighter. Reactants and products are each at their lowest found, and apart, from runs that aren't among those timed here. Atoms count as bonded within 1.22 times the sum of their covalent radii plus 0.1 Å, and hollows of different stacking aren't told apart.", "search": "The learned potential PET-MAD began 18 scans and 40 guesses with the bonds half made, and refined the lowest, which it also tried at 24 other places. Another learned potential climbed from 32 copies of the lowest tops. DFT tried 2 of the lowest paths, and a lower one may exist. Moves between sites and conformers are taken to be faster than the step. One calculator jumped between all these structures, which is the likely cause of any warning on its trajectory's energy.", "known_errors": ["Against 15 barriers of small molecules on Ru, Rh, Ir and NiAl, derived from measurements (three are those of functionals that match molecular beams, one of them RPBE), the mean absolute error was 0.41 eV (46% of the mean size) in rev-vdW-DF2, 0.50 (55%) in r²SCAN+rVV10, 0.35 (39%) in optB88-vdW and 0.16 (18%) in RPBE. On average rev-vdW-DF2 put the 7 from the gas 0.56 eV (77%) too low, the 5 splittings on the surface 0.29 eV (31%) too low and the 3 recombinations 0.28 eV (22%) too high. In rev-vdW-DF2, 29 differences between them of over 0.2 eV (0.87 on average) were 58% off, and 86% had the right sign. So rev-vdW-DF2 missed our pass mark (0.2 eV and 25%, with differences under 50% off and 85% right in sign). RPBE met it. Trends between faces are barely tested. No measured case had a halogen, a precursor or a large ligand, or was on Mo or a silicide.", "A random 162 steps were searched again on PET-MAD alone, about three times as hard and from another seed. In rev-vdW-DF2 its top was over 0.1 eV lower (about 14% of a typical barrier) in 24, and that much higher in 11. Only 10 of the lower ones were converged saddles that lead to the products, and those were at most 0.5 eV lower.", "As a test of the program alone, VASP made r²SCAN+rVV10 single points on the same structures for 1099 steps of smaller fragments without spin. Its barriers differed from our DFT code's by a mean 0.004 eV (0.6% of their mean size), and by at most 0.03."], "outcome": "The top is a saddle that was converged on DFT's forces, with a negative curvature along its mode. DFT relaxations from its two sides gave the structures before and after it. Those could stop at 0.05 eV/Å, so either may be a shelf and no true minimum. The saddle's mode hardly changes the reacting C–H distance, so it's mainly another motion, such as a turn, a slide or an approach to the slab.", "top_above_the_reactants_eV": {"rev-vdW-DF2": 0.22, "r²SCAN+rVV10": 0.18, "optB88-vdW": 0.28, "RPBE": 0.29, "range": "0.11 eV, 45% of their mean size (0.10 eV without RPBE)"}, "reaction_energy_eV": {"rev-vdW-DF2": -0.82, "r²SCAN+rVV10": -0.93, "optB88-vdW": -0.77, "RPBE": -0.71, "range": "0.22 eV, 27% of their mean size (0.16 eV without RPBE)", "signs": "agree"}, "rates": {"about": "By transition-state theory, at kT/h over the highest in free energy of the top and the two sides, with no tunnelling, diffusion or count of equivalent paths. Where two fragments meet, a constant is per site, and is to be multiplied by both coverages. The adsorbate's atoms vibrate harmonically on a rigid slab, with imaginary modes and those under 50 cm⁻¹ raised to that, which understates the entropy of what is loosely bound.", "°C": [200, 300, 400], "forward": {"rev-vdW-DF2_zero_point_change_to_the_top_eV": -0.07, "rev-vdW-DF2_prefactor_over_the_top_at_300_°C_per_s": "2.3e+12", "log10_rate_constant_per_s": {"rev-vdW-DF2": [10.7, 11.0, 11.2], "r²SCAN+rVV10": [11.1, 11.3, 11.5], "optB88-vdW": [10.1, 10.5, 10.8], "RPBE": [10.0, 10.4, 10.7], "range": [1.1, 0.9, 0.8], "range_without_RPBE": [1.0, 0.8, 0.7]}}, "backward": {"rev-vdW-DF2_zero_point_change_to_the_top_eV": 0.06, "rev-vdW-DF2_prefactor_over_the_top_at_300_°C_per_s": "1.1e+12", "log10_rate_constant_per_s": {"rev-vdW-DF2": [0.3, 2.4, 3.8], "r²SCAN+rVV10": [-0.4, 1.7, 3.2], "optB88-vdW": [0.2, 2.3, 3.7], "RPBE": [0.8, 2.7, 4.1], "range": [1.2, 1.0, 0.9], "range_without_RPBE": [0.7, 0.7, 0.6]}}}, "in_rev-vdW-DF2": {"apart": {"cyclo[CH2CHCHCHCHCH]*": "C to 2 Rh; C to 1 Rh (×4)", "C6H6*": "C to 1 Rh (×6)", "H*": "H to 2 Rh"}, "along_the_path": {"before": {"eV_against_the_top_on_the_structures_mesh": -0.04, "parting_C7–H9_Å": 1.16, "bonded": "C to 1 Rh (×6); H to 1 Rh"}, "top": {"eV_against_the_top_on_the_structures_mesh": 0.0, "parting_C7–H9_Å": 1.22, "bonded": "C to 1 Rh (×5); H to 1 Rh; C to 2 Rh"}, "after": {"eV_against_the_top_on_the_structures_mesh": -0.96, "parting_C7–H9_Å": 3.14, "bonded": "C to 1 Rh (×6); H to 2 Rh"}}, "at_the_top": {"bonds_to_the_slab_Å": {"C1–Rh(s)": [2.16], "C3–Rh(s)": [2.35], "C5–Rh(s)": [2.12], "C7–Rh(s)": [2.33], "H9–Rh(s)": [1.8], "C10–Rh(s)": [2.35, 2.46], "C12–Rh(s)": [2.15]}, "own_bonds_Å": {"C1–C3": 1.43, "C3–C5": 1.45, "C5–C7": 1.5, "C7–H9": 1.22, "C7–C10": 1.5, "C1–C12": 1.46, "C10–C12": 1.44}, "bader_charge_e": -0.12, "bader_charges_e": {"C1": -0.07, "C3": -0.08, "C5": -0.08, "C7": -0.05, "C10": -0.11, "C12": -0.07}, "work_function_eV": {"clean": 5.37, "with_it": 4.36}, "d_band_centre_of_the_bonded_atoms_when_clean_eV": -1.7, "largest_move_of_a_slab_atom_Å": 0.12, "wavenumbers_cm-1": "9i 84 123 247 298 301 383 469 530 538 561 757 763 804 818 842 853 888 909 915 971 985 1069 1111 1127 1248 1290 1345 1362 1383 1414 1583 1718 2868 3012 3034 3051 3065 3072", "structure_Å": "C1 0.00 0.00 2.17; H2 0.89 -0.47 2.60; C3 -1.22 -0.76 2.14; H4 -1.17 -1.81 2.43; C5 -2.52 -0.13 2.11; H6 -3.33 -0.70 2.60; C7 -2.60 1.36 2.29; H8 -3.03 1.64 3.27; H9 -3.57 1.79 1.69; C10 -1.33 2.12 2.08; H11 -1.35 3.16 2.42; C12 -0.06 1.46 2.15; H13 0.79 2.00 2.58; Rh(s) -0.05 -0.63 0.11; Rh(s) -2.78 -0.61 0.07; Rh(s) -2.80 2.16 0.10; Rh(s) -0.05 2.11 0.11"}}, "run_times": ["a search for a fragment's poses with the learned potential PET-MAD (93 atoms): 1,133 s on 16 vCPUs (Intel Xeon).", "a search for a step's saddles with the learned potential PET-MAD (93 atoms): 1,590 s on 16 vCPUs (AMD EPYC).", "rev-vdW-DF2 search for a saddle and its ends in our DFT code, with the learned potential PET-MAD choosing the steps (93 atoms): 1,012 s on 16 vCPUs (AMD EPYC).", "rev-vdW-DF2 relaxation of a slab in our DFT code (80 atoms): 67 s on 16 vCPUs (Intel Xeon).", "rev-vdW-DF2 single point on a slab in our DFT code, with a search for lower electronic states, 3 runs (80 to 93 atoms): 36 to 509 s each on 16 vCPUs (AMD EPYC).", "r²SCAN+rVV10 single point on a slab in our DFT code, with a search for lower electronic states, 2 runs (80 to 93 atoms): 157 to 305 s each on 16 vCPUs (AMD EPYC).", "optB88-vdW single point on a slab in our DFT code, with a search for lower electronic states, 2 runs (80 to 93 atoms): 129 to 368 s each on 16 vCPUs (Intel Xeon).", "RPBE single point on a slab in our DFT code, with a search for lower electronic states, 2 runs (80 to 93 atoms): 41 to 153 s each on 16 vCPUs (AMD EPYC, Intel Xeon).", "searches for saddles and their ends with a learned potential, and not DFT (93 atoms): 19 s on one shared H100.", "rev-vdW-DF2 force constants of an adsorbate by finite differences in our DFT code, 3 runs (93 atoms): 518 to 592 s each on 16 vCPUs (AMD EPYC)."]}